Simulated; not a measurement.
{"formula": "Sr2RhO4", "space_group": "I4_1/acd", "property": "phonon spectrum", "method": {"name": "harmonic phonons by finite displacements in r²SCAN", "program": "The DFT code for the forces and phonopy 4.13 for the interpolation, with our own scripts for the force constants and sums", "known_error": "In our tests on crystals that r²SCAN makes magnetic metals, the highest optical frequency at Γ, without any longitudinal shift, was typically 4% from the measured one and at worst 19% (12 crystals), but it gave a stable ferromagnet (hcp Co) a large imaginary mode in two programs."}, "notes": ["The force constants are from frozen waves at 4 distinct wavevectors, on a superlattice that is at least 10 Å across. The softest waves were calculated again with more k-points.", "The electrons are smeared by 0.15 eV, which weakens any anomaly that comes from the Fermi surface.", "The sums over the modes are given whether or not the crystal survives to each temperature, and leave out anharmonicity, thermal expansion, the electrons' part and the spins' part.", "The k-points can move a metal's low modes far: in our tests a denser mesh raised one by half in one metal, and made a large imaginary one real in another.", "The spectrum is that of this magnetic state, and weak moments that the real metal lacks could hide an instability.", "An instability that the Fermi surface causes between the calculated wavevectors could be missed, as could a weak one to a uniform strain.", "The Debye temperature is that of a Debye spectrum with the same mean frequency, and can lie far from the usual one, which rests on the sound waves.", "Wavevectors q are in the reciprocal axes of the conventional cell.", "The remaining notes are on the crystal's structure and ground state.", "Without a U, r²SCAN can turn an insulating oxide or halide with moments into a metal.", "r²SCAN can give a metal moments that are too large, or that the real one lacks, and can choose the wrong order."], "caution": "Some of these results are doubtful; see the notes after them.", "values": {"has_imaginary_modes": false, "highest_frequency_cm-1": 659, "optical_frequencies_at_gamma_cm-1": [56, 56, 67, 67, 80, 80, 103, 103, 104, 104, 118, 118, 121, 121, 133, 133, 134, 142, 146, 146, 148, 148, 163, 163, 180, 190, 203, 203, 205, 209, 209, 213, 213, 229, 229, 237, 237, 240, 240, 245, 245, 252, 258, 289, 289, 298, 298, 338, 338, 338, 338, 348, 348, 349, 349, 350, 351, 374, 374, 375, 375, 377, 386, 386, 396, 443, 458, 458, 460, 460, 468, 529, 557, 557, 562, 620, 620, 620, 620, 659, 659], "frequencies_at_zone_boundary_cm-1": {"q = (0, 0, 1)": [34, 34, 36, 36, 73, 73, 77, 77, 79, 79, 97, 97, 109, 109, 119, 119, 122, 122, 127, 127, 145, 145, 153, 153, 171, 171, 172, 172, 190, 190, 198, 198, 211, 211, 225, 225, 226, 226, 236, 236, 240, 240, 243, 243, 252, 252, 294, 294, 295, 295, 336, 336, 340, 340, 348, 348, 349, 349, 350, 350, 374, 374, 375, 375, 389, 389, 394, 394, 454, 454, 454, 454, 463, 463, 544, 544, 556, 556, 620, 620, 620, 620, 659, 659], "q = (1/2, 0, 1/2)": [69, 69, 77, 77, 82, 82, 88, 88, 92, 92, 93, 93, 98, 98, 111, 111, 115, 115, 121, 121, 145, 145, 150, 150, 187, 187, 189, 189, 192, 192, 201, 201, 209, 209, 211, 211, 215, 215, 224, 224, 229, 229, 233, 233, 239, 239, 247, 247, 317, 317, 320, 320, 326, 326, 329, 329, 333, 333, 334, 334, 362, 362, 375, 375, 375, 375, 378, 378, 453, 453, 466, 466, 505, 505, 506, 506, 618, 618, 618, 618, 649, 649, 649, 649], "q = (1/2, 1/2, 0)": [79, 79, 80, 80, 90, 90, 92, 92, 101, 101, 104, 104, 115, 115, 116, 116, 122, 122, 126, 126, 146, 146, 146, 146, 150, 150, 154, 154, 202, 202, 206, 206, 213, 213, 220, 220, 237, 237, 246, 246, 252, 252, 255, 255, 255, 255, 259, 259, 317, 317, 317, 317, 341, 341, 343, 343, 348, 348, 350, 350, 383, 383, 388, 388, 413, 413, 419, 419, 479, 479, 479, 479, 484, 484, 485, 485, 619, 619, 619, 619, 649, 649, 649, 649]}, "dispersion_cm-1": {"(ζ, 0, 0)": {"ζ = 0": [0, 0, 0, 56, 56, 67, 67, 80, 80, 103, 103, 104, 104, 118, 118, 121, 121, 133, 133, 134, 142, 146, 146, 148, 148, 163, 163, 180, 190, 203, 203, 205, 209, 209, 213, 213, 229, 229, 237, 237, 240, 240, 245, 245, 252, 258, 289, 289, 299, 299, 338, 338, 338, 338, 349, 349, 349, 349, 350, 351, 375, 375, 375, 375, 377, 386, 386, 396, 443, 458, 458, 460, 460, 468, 529, 557, 557, 562, 620, 620, 620, 620, 659, 659], "ζ = 1/2*": [69, 71, 71, 77, 82, 87, 87, 90, 91, 92, 92, 94, 96, 99, 107, 114, 115, 115, 119, 126, 138, 149, 149, 152, 187, 187, 188, 190, 192, 193, 193, 204, 209, 210, 211, 213, 214, 217, 221, 226, 228, 229, 234, 234, 237, 242, 244, 249, 316, 318, 320, 320, 325, 327, 328, 330, 333, 333, 334, 334, 357, 370, 370, 374, 376, 376, 377, 378, 451, 459, 459, 469, 505, 506, 506, 506, 618, 618, 618, 618, 649, 649, 649, 649], "ζ = 1": [34, 34, 36, 36, 73, 73, 77, 77, 79, 79, 97, 97, 109, 109, 119, 119, 122, 122, 127, 127, 145, 145, 153, 153, 171, 171, 172, 172, 190, 190, 198, 198, 211, 211, 225, 225, 226, 226, 236, 236, 240, 240, 243, 243, 252, 252, 294, 294, 295, 295, 336, 336, 340, 340, 348, 348, 349, 349, 350, 350, 374, 374, 375, 375, 389, 389, 394, 394, 454, 454, 454, 454, 463, 463, 544, 544, 556, 556, 620, 620, 620, 620, 659, 659]}, "(ζ, ζ, 0)": {"ζ = 0": [0, 0, 0, 56, 56, 67, 67, 80, 80, 103, 103, 104, 104, 118, 118, 121, 121, 133, 133, 134, 142, 146, 146, 148, 148, 163, 163, 180, 190, 203, 203, 205, 209, 209, 213, 213, 229, 229, 237, 237, 240, 240, 245, 245, 252, 258, 289, 289, 299, 299, 338, 338, 338, 338, 349, 349, 349, 349, 350, 351, 375, 375, 375, 375, 377, 386, 386, 396, 443, 458, 458, 460, 460, 468, 529, 557, 557, 562, 620, 620, 620, 620, 659, 659], "ζ = 1/4*": [42, 58, 68, 69, 78, 79, 84, 84, 94, 96, 96, 101, 102, 105, 109, 118, 120, 122, 126, 129, 130, 137, 152, 153, 154, 154, 183, 200, 202, 205, 208, 209, 211, 211, 213, 218, 221, 222, 223, 228, 232, 234, 243, 249, 252, 253, 267, 270, 311, 314, 319, 326, 332, 332, 337, 337, 339, 339, 342, 342, 366, 369, 370, 376, 376, 385, 400, 403, 450, 470, 470, 471, 474, 474, 516, 529, 600, 601, 630, 630, 642, 642, 644, 644], "ζ = 1/2": [79, 79, 80, 80, 90, 90, 92, 92, 101, 101, 104, 104, 115, 115, 116, 116, 122, 122, 126, 126, 146, 146, 146, 146, 150, 150, 154, 154, 202, 202, 206, 206, 213, 213, 220, 220, 237, 237, 246, 246, 252, 252, 255, 255, 255, 255, 259, 259, 317, 317, 317, 317, 341, 341, 343, 343, 348, 348, 350, 350, 383, 383, 388, 388, 413, 413, 419, 419, 479, 479, 479, 479, 484, 484, 485, 485, 619, 619, 619, 619, 649, 649, 649, 649]}, "(0, 0, ζ)": {"ζ = 0": [0, 0, 0, 56, 56, 67, 67, 80, 80, 103, 103, 104, 104, 118, 118, 121, 121, 133, 133, 134, 142, 146, 146, 148, 148, 163, 163, 180, 190, 203, 203, 205, 209, 209, 213, 213, 229, 229, 237, 237, 240, 240, 245, 245, 252, 258, 289, 289, 299, 299, 338, 338, 338, 338, 349, 349, 349, 349, 350, 351, 375, 375, 375, 375, 377, 386, 386, 396, 443, 458, 458, 460, 460, 468, 529, 557, 557, 562, 620, 620, 620, 620, 659, 659], "ζ = 1/2*": [18, 18, 40, 49, 49, 71, 71, 79, 79, 99, 99, 108, 108, 110, 118, 118, 121, 121, 130, 130, 145, 145, 151, 151, 159, 167, 167, 178, 193, 195, 195, 203, 212, 212, 217, 217, 229, 229, 237, 237, 240, 240, 244, 244, 252, 255, 291, 291, 297, 297, 337, 337, 340, 340, 348, 348, 349, 349, 350, 350, 374, 374, 375, 375, 384, 388, 388, 396, 445, 456, 456, 462, 462, 464, 533, 556, 557, 557, 620, 620, 620, 620, 659, 659], "ζ = 1": [34, 34, 36, 36, 73, 73, 77, 77, 79, 79, 97, 97, 109, 109, 119, 119, 122, 122, 127, 127, 145, 145, 153, 153, 171, 171, 172, 172, 190, 190, 198, 198, 211, 211, 225, 225, 226, 226, 236, 236, 240, 240, 243, 243, 252, 252, 294, 294, 295, 295, 336, 336, 340, 340, 348, 348, 349, 349, 350, 350, 374, 374, 375, 375, 389, 389, 394, 394, 454, 454, 454, 454, 463, 463, 544, 544, 556, 556, 620, 620, 620, 620, 659, 659]}}, "density_of_states": {"bin_width_cm-1": 40, "percent_of_modes": [0, 5, 15, 9, 6, 15, 6, 4, 12, 8, 1, 6, 3, 1, 1, 5, 4]}, "mean_frequency_cm-1": 281, "mean_frequency_by_element_cm-1": {"Sr": 134, "Rh": 241, "O": 365}, "debye_temperature_of_the_mean_frequency_K": 540, "widest_gap_cm-1": 24, "branch_groups": [{"branches": 68, "range_cm-1": [0, 419], "kinetic_energy_percent": {"O": 49, "Sr": 35, "Rh": 16}}, {"branches": 16, "range_cm-1": [443, 659], "kinetic_energy_percent": {"O": 94}}], "zero_point_energy_meV_per_atom": 52.3, "vibrational_free_energy_meV_per_atom": {"50 K": 52, "100 K": 50, "200 K": 37, "298 K": 16, "600 K": -87, "1000 K": -281}, "vibrational_entropy_J_per_K_mol_atoms": {"50 K": 2.0, "100 K": 6.9, "200 K": 16.7, "298 K": 24.4, "600 K": 40.2, "1000 K": 52.6}, "isochoric_heat_capacity_J_per_K_mol_atoms": {"50 K": 4.3, "100 K": 10.4, "200 K": 17.7, "298 K": 20.9, "600 K": 23.7, "1000 K": 24.5}, "isochoric_specific_heat_at_298_K_J_per_g_K": 0.427, "mean_on_site_force_constant_N_per_m": {"Sr": 113, "Rh": 457, "O": 148}, "rms_displacement_along_one_axis_at_298_K_Å": null, "rms_displacement_along_one_axis_at_0_K_Å": null, "rms_displacement_by_axis_at_298_K_Å": null}, "measured": ["Measured: Debye temperature 440 K (roughly, from the low-temperature heat capacity, on a single crystal)."], "structure": {"origin_choice": 2, "cell": {"a": 5.447, "c": 25.846}, "sites": [["Sr", "16d", 0, 0.25, 0.0508], ["Rh", "8a", 0, 0.25, 0.375], ["O", "16d", 0, 0.25, 0.2953], ["O", "16f", 0.2001, 0.4501, 0.125]], "relaxed_in": "r²SCAN", "starting_structure": "a calculated one from the Materials Project"}, "ground_state": {"method": "r²SCAN", "program": "dft", "energy_above_hull_meV_per_atom": 0, "magnetic_order": "ferromagnetic", "kind_of_order_is_decided_in_this_method": false}, "notes_on_the_results": {"notes": ["No mode is imaginary at the wavevectors that were calculated. Between them the interpolation dips to 11i cm⁻¹ in a few modes, which is probably its own error. Calculated directly at q = (1/8, 1/8, 0), where it gave 11i, the lowest mode is 31 cm⁻¹.", "The zone's boundary is listed only where a wave doubles the cell. The softest mode there has 58% of its kinetic energy on Sr, 24% on Rh and 18% on O, and moves the atoms mostly perpendicular to c.", "The displacements are unsettled and may be far off, and the sums at 50 to 200 K are less sure than the rest, since they rest on the longest waves, which the interpolation makes too soft.", "It's calculated as a metal, without LO–TO splitting, so if the real crystal has a gap, the top of each band of modes may be too low.", "The forces are those of its calculated ferromagnetic order at 0 K.", "The dispersion's lines are in the reciprocal axes of the conventional cell, and run from Γ up to the wave that doubles the primitive cell. A point with * is interpolated, which is least sure for the lowest branches, and can make a real mode imaginary. Here the interpolation may well make the lowest modes too soft.", "The remaining notes are on the crystal's structure and ground state.", "The crystal's relaxation began in space group C2/c with 28 atoms in the primitive cell, and ended within 0.03 Å of the higher symmetry of space group I4_1/acd.", "The magnetic order is undecided, since the lowest states are too close to rank with confidence.", "The ground state leaves out spin–orbit coupling, which is strong on Rh, and can change or remove the moments, and with them the order and any gap."]}, "run_times": {"this_property": ["r²SCAN single point, 56 runs (spin-polarised): from 24 s (28 atoms, 200 k-points) to 5.4 min (56 atoms, 100 k-points) on 16 vCPUs, summing to 2.7 h.", "r²SCAN single point, 19 runs (spin-polarised): from 4.6 min (56 atoms, 256 k-points) to 25 min (224 atoms, 20 k-points) on 32 vCPUs, summing to 4.3 h.", "phonopy, phonon spectrum and thermal properties from given force constants (28 atoms): 3 s on 4 vCPUs (AMD EPYC).", "phonopy, phonon density of states from given force constants (28 atoms): 2 s on 4 vCPUs (AMD EPYC).", "phonopy, phonon dispersion from given force constants (28 atoms): 2 s on 4 vCPUs (AMD EPYC).", "Together these used 182 vCPU-hours."]}}